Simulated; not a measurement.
{"formula": "Hf3Pd12Zn", "space_group": "P4/mmm", "property": "electric field gradients and quadrupole couplings", "method": {"name": "r²SCAN", "program": "our DFT code", "known_error": "In our tests on 74 crystals, 83 quadrupole couplings of various elements lay typically 10% from the measured ones, and within 25% four times in five, though small ones can be far off."}, "notes": ["The gradients are for atoms at rest. Vzz is the tensor's principal value of largest size. A coupling is the size of eQVzz/h, for the isotope's tabulated quadrupole moment Q (Stone, IAEA, INDC(NDS)-0833, 2021). A site's number counts its element's sites in the structure's order.", "Spin–orbit coupling is left out, which can move the gradients at and beside Hf. In our tests it moved some heavy elements' by next to nothing, and Bi's in Bi₂Se₃ by over half."], "caution": "Some of these results are doubtful; see the notes after them.", "values": {"sites": {"Hf1": {"Vzz_1e21_V_per_m2": null}, "Hf2": {"Vzz_1e21_V_per_m2": null}, "Pd1": {"Vzz_1e21_V_per_m2": -8.8, "asymmetry": 0.0, "isotope": "105Pd", "quadrupole_coupling_size_MHz": 140, "highest_NQR_line_MHz": 42.1}, "Pd2": {"Vzz_1e21_V_per_m2": -4.53, "asymmetry": 0.0, "isotope": "105Pd", "quadrupole_coupling_size_MHz": 72.2, "highest_NQR_line_MHz": 21.7}, "Pd3": {"Vzz_1e21_V_per_m2": -10.5, "asymmetry": 0.0, "isotope": "105Pd", "quadrupole_coupling_size_MHz": 167, "highest_NQR_line_MHz": 50.2}, "Pd4": {"Vzz_1e21_V_per_m2": -8.82, "asymmetry": 0.02, "isotope": "105Pd", "quadrupole_coupling_size_MHz": 141, "highest_NQR_line_MHz": 42.2}, "Pd5": {"Vzz_1e21_V_per_m2": -7.92, "asymmetry": 0.18, "isotope": "105Pd", "quadrupole_coupling_size_MHz": 126, "highest_NQR_line_MHz": 37.7}, "Zn": {"Vzz_1e21_V_per_m2": 0.61, "asymmetry": 0.0, "Vzz_axis": "along c", "isotope": "67Zn", "quadrupole_coupling_size_MHz": 1.79, "highest_NQR_line_MHz": 0.536}}}, "structure": {"cell": {"a": 3.968, "c": 15.75}, "sites": [["Hf", "1a", 0, 0, 0], ["Hf", "2g", 0, 0, 0.2579], ["Pd", "1c", 0.5, 0.5, 0], ["Pd", "1d", 0.5, 0.5, 0.5], ["Pd", "2h", 0.5, 0.5, 0.2513], ["Pd", "4i", 0, 0.5, 0.1257], ["Pd", "4i", 0, 0.5, 0.3775], ["Zn", "1b", 0, 0, 0.5]], "relaxed_in": "r²SCAN", "starting_structure": "a guess, made by putting other elements into another crystal's structure, and relaxing or resizing it with learned potentials"}, "ground_state": {"method": "r²SCAN", "program": "our DFT code", "energy_above_hull_meV_per_atom": 0, "magnetic_order": "none"}, "notes_on_the_results": {"notes": ["In 10²¹ V/m², Vzz comes out as −0.3 (asymmetry 0.00) at Hf1 and −0.59 (asymmetry 0.00) at Hf2. That isn't given as a value, since it changes much with the k-points.", "At Zn, a coarser mesh of k-points changes the gradient by 14%.", "The gradient at Pd1, Pd2, Pd3, Pd4 and Pd5 is what is left of large parts that cancel. In our repeats of gradients over 0.3 × 10²¹ V/m² that passed our other checks, our DFT code's and VASP's sizes differed by over a quarter at 3 of 36 sites of Pd and 12 of 55 of Pt.", "At Pd1, Pd2, Pd3, Pd4 and Pd5, a coarser mesh of k-points may change the gradient by up to a quarter, or by 0.04 × 10²¹ V/m² where it is small."]}, "run_times": {"this_property": ["Our DFT code, r²SCAN single point with electric field gradients (16 atoms, 768 k-points): 14 s on 16 vCPUs (AMD EPYC).", "Our DFT code, r²SCAN single point with electric field gradients (16 atoms, 392 k-points): 97 s on 4 vCPUs (Intel Xeon).", "Together these used 10 vCPU-minutes."]}}